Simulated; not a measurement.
{"formula": "Co2TiSn", "space_group": "Fm-3m", "property": "surface energy and work function", "of": {"face": "(1 0 0)", "termination": "half a plane of Co, with TiSn at 1.51 Å beneath it as cut"}, "method": {"name": "r²SCAN on a slab", "program": "dft", "known_error": "In our r²SCAN tests on four faces of Fe and Ni, work functions were 0.25 to 1.0 eV too low, and Fe's mean surface energy matched measurement; other magnets' are untested."}, "notes": ["Those differ slightly, which adds to the error of any difference between the runs, and can by itself fail a check.", "The slab was started in the crystal's magnetic order, and no other was tried at the face.", "The surface stress is rough: in our test on one face of a metal, it went from 0.8 to 1.9 N/m with the mesh and the thickness.", "The moments are sizes, for each element's outermost atoms, however deep those lie. Each is within a sphere whose radius is about 0.4 of its atom's shortest bond, so a change in that bond at the face changes the value by that alone.", "The cut leaves half of one plane on each side, and a face that ends in a whole plane can have very different values.", "The cut breaks 21.8 Co–Co (3.03 Å), 21.8 Co–Sn (2.62 Å), 21.8 Co–Ti (2.62 Å) and 10.9 Ti–Sn (3.03 Å) bonds per nm², for the two new faces together.", "The slab is bare and stoichiometric. A learned potential (PET-OMat) chose its cut and starting positions, from which r²SCAN relaxed it. A reconstruction may have been missed, and no other thickness was tried.", "The values leave out spin–orbit coupling.", "The remaining notes are on the crystal's structure and ground state.", "r²SCAN can give a metal moments that are too large, or that the real one lacks, and can choose the wrong order."], "structure": {"cell": {"a": 6.056}, "sites": [["Co", "8c", 0.25, 0.25, 0.25], ["Ti", "4a", 0, 0, 0], ["Sn", "4b", 0.5, 0.5, 0.5]], "relaxed_in": "r²SCAN", "starting_structure": "a measured one from the Crystallography Open Database", "slab": {"atoms": 32, "thickness_A": 12.1, "surface_cell": {"a": 6.06, "b": 6.06, "gamma": 90.0}}}, "values": {"surface_energy_J_per_m2": 2.42, "work_function_eV": 3.99, "tensile_surface_stress_averaged_over_directions_N_per_m": 1.7, "outer_atoms_move_out_from_slab_middle_A": {"Co": -0.23}, "moment_within_spheres_of_topmost_atoms_μB": {"Co": 1.37}, "their_moment_within_spheres_in_the_crystal_μB": {"Co": 1.25}}, "ground_state": {"method": "r²SCAN", "program": "dft", "energy_above_hull_meV_per_atom": 0, "magnetic_order": "ferromagnetic"}, "notes_on_the_results": {"notes": ["Another cut of this face gives 2.38 J/m², as the mean of its two sides."]}, "run_times": {"this_property": ["The learned potential PET-OMat, first guess at the structure, which DFT may not use (4 atoms): 9 s on 4 vCPUs (Intel Xeon).", "The learned potential PET-OMat, screening and relaxations of candidate slabs, 3 runs (at most 96 atoms): from 19 s (1 face) to 97 s (8 faces) on 16 vCPUs, summing to 2.6 min.", "r²SCAN relaxation in a fixed cell, 4 runs (spin-polarised, cell with vacuum): from 28 s (16 atoms, 81 k-points, 4 steps) to 1.8 min (32 atoms, 36 k-points, 5 steps) on 16 vCPUs (AMD EPYC), summing to 5.1 min.", "r²SCAN single point, 7 runs (spin-polarised): from 28 s (12 atoms, 169 k-points, cell with vacuum) to 1.8 min (32 atoms, 81 k-points, cell with vacuum) on 16 vCPUs (AMD EPYC), summing to 6.8 min.", "r²SCAN single point, 3 runs (4 atoms, spin-polarised): from 55 s (3,211 k-points) to 1.9 min (3,627 k-points) on 4 vCPUs (AMD EPYC), summing to 3.8 min.", "r²SCAN relaxation in a fixed cell (12 atoms, 81 k-points, spin-polarised, cell with vacuum, 9 steps): 3.8 min on 16 vCPUs (AMD EPYC).", "Together these used 5.2 vCPU-hours.", "These runs were for 5 cuts of its faces together."]}}